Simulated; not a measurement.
{"formula": "NaSmP4O12", "space_group": "P2_1/c", "property": "electric field gradients and quadrupole couplings", "method": {"name": "r²SCAN", "program": "our DFT code", "known_error": "In our tests on 74 crystals, 83 quadrupole couplings of various elements lay typically 10% from the measured ones, and within 25% four times in five, though small ones can be far off."}, "notes": ["The gradients are for atoms at rest. Vzz is the tensor's principal value of largest size. A coupling is the size of eQVzz/h, for the isotope's tabulated quadrupole moment Q (Stone, IAEA, INDC(NDS)-0833, 2021). A site's number counts its element's sites in the structure's order.", "Any hyperfine field from the 4f moments of Sm is left out.", "The remaining notes are on the crystal's structure and ground state.", "Sm is calculated as trivalent, with its 4f electrons held in the core, so their moment and levels are left out. Its PAW file is pslibrary's, regenerated with an added f projector that was set by agreement with VASP.", "Sm's empty 4f level may really lie below the conduction band, and narrow the gap.", "The gap in r²SCAN is usually too narrow, unless a real 4f level lies inside it."], "structure": {"cell": {"a": 7.195, "b": 13.088, "c": 12.145, "beta": 125.75}, "sites": [["Na", "4e", 0.0635, 0.2221, 0.0641], ["Sm", "4e", 0.4626, 0.2181, 0.9765], ["P", "4e", 0.006, 0.6015, 0.2574], ["P", "4e", 0.1147, 0.6149, 0.7356], ["P", "4e", 0.3418, 0.6285, 0.1954], ["P", "4e", 0.4279, 0.0902, 0.6983], ["O", "4e", 0.0747, 0.5132, 0.7896], ["O", "4e", 0.0936, 0.1468, 0.8985], ["O", "4e", 0.0953, 0.6252, 0.1672], ["O", "4e", 0.1913, 0.6085, 0.4059], ["O", "4e", 0.2019, 0.1659, 0.2943], ["O", "4e", 0.2167, 0.6892, 0.849], ["O", "4e", 0.299, 0.5804, 0.7093], ["O", "4e", 0.3237, 0.7113, 0.1052], ["O", "4e", 0.343, 0.1618, 0.5827], ["O", "4e", 0.3498, 0.522, 0.1337], ["O", "4e", 0.3589, 0.11, 0.7906], ["O", "4e", 0.476, 0.1329, 0.1562]], "relaxed_in": "r²SCAN", "starting_structure": "a measured one from the Crystallography Open Database"}, "values": {"sites": {"Na": {"Vzz_1e21_V_per_m2": 0.69, "asymmetry": 0.64, "Vzz_axis": "at 56° to its shortest bond (to O)", "isotope": "23Na", "quadrupole_coupling_size_MHz": 1.73, "highest_NQR_line_MHz": 0.925}, "Sm": {"Vzz_1e21_V_per_m2": null}, "P1": {"Vzz_1e21_V_per_m2": -6.72, "asymmetry": 0.55}, "P2": {"Vzz_1e21_V_per_m2": -6.96, "asymmetry": 0.72}, "P3": {"Vzz_1e21_V_per_m2": -7.33, "asymmetry": 0.62}, "P4": {"Vzz_1e21_V_per_m2": -6.92, "asymmetry": 0.61}, "O1": {"Vzz_1e21_V_per_m2": 14.1, "asymmetry": 0.34, "isotope": "17O", "quadrupole_coupling_size_MHz": 8.71, "highest_NQR_line_MHz": 2.56}, "O2": {"Vzz_1e21_V_per_m2": 8.52, "asymmetry": 0.18, "isotope": "17O", "quadrupole_coupling_size_MHz": 5.28, "highest_NQR_line_MHz": 1.57}, "O3": {"Vzz_1e21_V_per_m2": 13.7, "asymmetry": 0.33, "isotope": "17O", "quadrupole_coupling_size_MHz": 8.46, "highest_NQR_line_MHz": 2.49}, "O4": {"Vzz_1e21_V_per_m2": 8.49, "asymmetry": 0.26, "isotope": "17O", "quadrupole_coupling_size_MHz": 5.26, "highest_NQR_line_MHz": 1.56}, "O5": {"Vzz_1e21_V_per_m2": 8.74, "asymmetry": 0.18, "isotope": "17O", "quadrupole_coupling_size_MHz": 5.41, "highest_NQR_line_MHz": 1.61}, "O6": {"Vzz_1e21_V_per_m2": 8.44, "asymmetry": 0.15, "isotope": "17O", "quadrupole_coupling_size_MHz": 5.22, "highest_NQR_line_MHz": 1.56}, "O7": {"Vzz_1e21_V_per_m2": 13.3, "asymmetry": 0.39, "isotope": "17O", "quadrupole_coupling_size_MHz": 8.26, "highest_NQR_line_MHz": 2.41}, "O8": {"Vzz_1e21_V_per_m2": 8.72, "asymmetry": 0.17, "isotope": "17O", "quadrupole_coupling_size_MHz": 5.4, "highest_NQR_line_MHz": 1.61}, "O9": {"Vzz_1e21_V_per_m2": 8.87, "asymmetry": 0.16, "isotope": "17O", "quadrupole_coupling_size_MHz": 5.49, "highest_NQR_line_MHz": 1.64}, "O10": {"Vzz_1e21_V_per_m2": 13.5, "asymmetry": 0.35, "isotope": "17O", "quadrupole_coupling_size_MHz": 8.37, "highest_NQR_line_MHz": 2.46}, "O11": {"Vzz_1e21_V_per_m2": 8.51, "asymmetry": 0.04, "isotope": "17O", "quadrupole_coupling_size_MHz": 5.27, "highest_NQR_line_MHz": 1.58}, "O12": {"Vzz_1e21_V_per_m2": 8.04, "asymmetry": 0.23, "isotope": "17O", "quadrupole_coupling_size_MHz": 4.97, "highest_NQR_line_MHz": 1.48}}}, "ground_state": {"method": "r²SCAN", "program": "our DFT code", "energy_above_hull_meV_per_atom": 0, "magnetic_order_without_4f_moments": "none"}, "notes_on_the_results": {"notes": ["In 10²¹ V/m², Vzz comes out as +10.5 (asymmetry 0.63) at Sm. That isn't given as a value, since the 4f electrons are frozen as a round shell, which leaves out their own gradient."]}, "run_times": {"this_property": ["Our DFT code, r²SCAN single point with electric field gradients (72 atoms, 54 k-points): 49 s on 16 vCPUs (AMD EPYC)."]}}